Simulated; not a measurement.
{"formula": "CeBi2MnO6", "space_group": "R3", "property": "refractive index and optical absorption", "method": {"name": "r²SCAN+U by independent particles, moved to HSE06's gap, without excitons, local fields, phonons or spin–orbit coupling", "program": "dft", "known_error": "We have no test on magnets, and in our tests on 54 other crystals with direct gaps over 1.2 eV, it missed the refractive index measured below the gap by 3% on average."}, "notes": ["In a magnet one shift for all transitions is crude, and those within an ion's own shell, which colour many such crystals, are missing. If p, d or f levels of Bi form a band edge, spin–orbit coupling mixes them, which can brighten a weak or forbidden transition, though not one that parity forbids. r²SCAN+U misplaces the f levels of Ce, so the transitions from or to them are unreliable.", "Spin–orbit coupling, which is left out, narrows the band gap by an estimated 0.06 eV, and may move the onsets by as much.", "The onsets share the error of HSE06's gap. In our tests on 44 magnetic insulators of 3d metals, HSE06 missed the measured gap, mostly an edge of absorption, by 0.7 eV on average, and was usually too wide.", "Coordinates of k are in the reciprocal axes of the conventional cell.", "The remaining notes are on the crystal's structure and ground state.", "In our tests on oxides of divalent Mn or Ni, the gap in r²SCAN with a U was mostly too narrow, by up to 1.8 eV.", "r²SCAN+U can choose the wrong magnetic order, or give one to a crystal that really has none."], "structure": {"cell": {"a": 5.975, "c": 14.685}, "sites": [["Ce", "3a", 0, 0, 0], ["Bi", "3a", 0, 0, 0.2174], ["Bi", "3a", 0, 0, 0.717], ["Mn", "3a", 0, 0, 0.5004], ["O", "9b", 0.0355, 0.6189, 0.778], ["O", "9b", 0.0398, 0.2898, 0.6106]], "relaxed_in": "r²SCAN+U (U = 1 eV on Ce and 1.7 eV on Mn)", "starting_structure": "a calculated one from the Alexandria database"}, "values": {"refractive_index_at_long_wavelengths": 2.32, "electronic_permittivity": 5.38, "refractive_index_at_589_nm": 2.45, "refractive_index_at_589_nm_by_polarisation": {"across c": 2.46, "along c": 2.44}, "birefringence_at_long_wavelengths": 0.024, "birefringence_at_589_nm": 0.023, "abbe_number": null, "onset_of_direct_absorption_at_1_per_μm_eV": 2.73, "onset_above_band_gap_eV": 0.16, "onset_of_direct_absorption_at_10_per_μm_eV": 3.05, "direct_absorption_at_589_nm_per_μm": 0, "efficiency_of_an_ideal_solar_cell_0.5_μm_thick_by_direct_absorption_percent": 8.5}, "ground_state": {"method": "r²SCAN+U", "program": "dft", "energy_above_hull_meV_per_atom": 119, "magnetic_order": "ferromagnetic"}, "notes_on_the_results": {"notes": ["Every transition is moved up by 1.26 eV, which makes the least direct gap 2.58 eV, as in HSE06. That is also its band gap, to within 0.02 eV.", "The transition across r²SCAN+U's least direct gap, at a point near k = (0.02, −0.02, 1.18), is forbidden or nearly so: its Kane energy 2|p|²/m is under 0.01 eV. No transition at that point up to 3.0 eV higher has a mean Kane energy of 1 eV.", "The polarisations' onsets lie close together: their spread, from where one reaches 1 per μm to where all do, is 0.01 eV.", "Up to 10 eV, the mean ε₂, smoothed by 0.1 eV, has peaks of 2.2 at 3.2 eV, 2.6 at 4.1 eV, 6.7 at 5.8 eV and 7.4 at 7.2 eV.", "The mean index rises by 0.1634 from 656 to 486 nm, for an Abbe number of 8.9, which doesn't count, since the crystal absorbs at or near those wavelengths.", "Sunlight (AM1.5G) offers 5.4 mA/cm² above the band gap of 2.56 eV, of which a film 500 nm thick on a mirror, with no reflection at its front, absorbs 4.1. With only the radiative loss of a perfect absorber with that gap, a film's efficiency would be 8.5%."]}, "run_times": {"this_property": ["HSE06 single point with band energies (10 atoms, 4×4×4 k-mesh, bands at 2 k-points, spin-polarised): 77 s on 16 vCPUs (Intel Xeon).", "r²SCAN+U single point with independent-particle optics, 2 runs (10 atoms, 320 k-points, spin-polarised): 28 s (1 k-point for the optics, 31 empty bands) and 3.3 min (50 empty bands, k·p interpolation between the k-points) on 16 vCPUs (Intel Xeon).", "Together these used 81 vCPU-minutes."]}}